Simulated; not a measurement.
{"title": "Selective deposition: Ru(cymene)(chd) [(1,3-cyclohexadiene)(p-cymene)ruthenium] on a layer of the inhibitor SiMe₂(NMe₂)₂ [bis(dimethylamino)dimethylsilane] on bare Ru(0001)", "layer": {"each_molecule_binds_by": "SiMe₂(NMe₂)₂ → SiC₆H₁₇N₂* + ½ H₂", "molecules_in_the_full_cell": 3, "molecules_per_nm2": 1.9, "note": "The layer is taken as given here, whether or not it would form and last at a process's temperature."}, "notation": "A star marks what is bound to the surface, and an inhibitor's group is written as its formula in square brackets.", "series": [{"series": "Selective deposition: Ru(cymene)(chd) [(1,3-cyclohexadiene)(p-cymene)ruthenium] on a layer of SiMe₂(NMe₂)₂ [bis(dimethylamino)dimethylsilane] on each surface", "what_changes": "the surface"}, {"series": "Selective deposition: each precursor on a layer of SiMe₂(NMe₂)₂ [bis(dimethylamino)dimethylsilane] on bare Ru(0001)", "what_changes": "the precursor"}, {"series": "Selective deposition: Ru(cymene)(chd) [(1,3-cyclohexadiene)(p-cymene)ruthenium] on a layer of each inhibitor on bare Ru(0001)", "what_changes": "the inhibitor"}], "method": {"slab": "The slab was cut from the bulk crystal, with 4 atomic layers. The lowest 2 are held at the bulk's places. Its pattern was then repeated in a wider cell. Learned potentials proposed the layer's packing. For this record DFT relaxed all but the 50 held atoms of the slab's 178 (Ru₁₀₀Si₃C₁₈H₅₁N₆), in a periodic cell of 13.49 by 13.49 Å at 120° (1.57 nm²) that is 30 Å high. Those atoms and that height are the full layer's.", "dft": "Plane-wave PAW DFT, with a cutoff of 510 eV (around which the plane waves fade out), a 2×2 mesh of k-points shifted from Γ by 0.5 and 0.5 of a step, Gaussian smearing of 0.2 eV and a dipole correction. Each gas is one molecule in a box, at the same cutoff. Structures were converged on r²SCAN+rVV10's own forces, to 0.05 eV/Å, or at worst 0.1, unless a doubt says otherwise, by our optimiser, in which a learned potential only chooses the next point. Each energy is then a single point with a search for lower electronic states, magnetic ones included. The values in optB88-vdW and rev-vdW-DF2 are such single points on r²SCAN+rVV10's structures, and not those methods' own minima or saddles.", "search": "The structures were proposed by the potential PET-MAD (PET-MAD-S 1.6, learned from r²SCAN without spin), with D3(BJ) added. For binding, the whole precursor was dropped on the layer from up to 28 starts, and the lowest were briefly annealed with the layer. A reaction's own start counts as bound too, unless the potential's way in to it has a hump that would hinder it. A lower start behind such a hump is noted, or listed as a reaction if it binds by over 1.8 eV. Each search's energies count from the lowest, in DFT, of a few forms of the layer alone, among them any lower one that it had itself made. These reactions were searched, unless a note says otherwise: the sort that is fastest on the clean face and up to two others, at the roomiest places that the layer leaves, and the likeliest of a few sorts of attack on the inhibitor. For each, the precursor was lowered into the layer from up to 28 starts, held with its bonds half made, and annealed. The lowest structures were climbed to saddles, or scanned along those bonds. Where the top was low, the precursor was also drawn back out by stages, to look for a higher point on its way in. DFT then converged the best path's top and its products, but didn't follow the path between them. A saddle has a negative curvature in DFT along the reacting bonds, and may have soft unstable motions besides. Where none was reached, the top is a structure that springs held, without the springs' energy, which can lie above or below the true saddle. Where the way in has a top too, the values are for the one whose free energy at 500 K is estimated to be higher, and each rate takes whichever is higher by its own method and temperature. A second learned potential also annealed some of the best structures, and its structure is used where DFT found that clearly lower. A lower pose or path, or another reaction altogether, may exist.", "states": "All of these are r²SCAN+rVV10's, unless a key names another method. An atom's number is its place in the cell, and a bonded neighbour is any atom within about 1.3 times the sum of the covalent radii, which at a saddle can be a mere contact. Energies count from the surface before the step, with any arriving gas far away. The dipole is the whole cell's, and is positive where its positive end is on top. The room above a site is the mean distance to the inhibitors' nearest heavy atom from points 1.5, 3 and 4.5 Å above it, each counted up to 6 Å. Positions are those of the precursor and the atoms that hold it, with the vacuum along +z.", "rates": "Rates are by transition-state theory, from each named method's energies on r²SCAN+rVV10's structures, with a value for each temperature. The spread is the range of the methods' logarithms. rev-vdW-DF2 and optB88-vdW are close kin, so their agreement shows little. Gases are ideal, with their translation, rigid rotation, symmetry number and spin. Estimated vibrations come from a rule of ours, which turns a gas's rigid motions into soft vibrations and is fitted to calculated ones, so their prefactors are only typical ones. On 919 calculated states, most of them outside that fit, it misses the free energy's thermal part by 12% on average (about 13-fold in a rate at 280 °C), and by far more with bulky ligands, so it's shifted to match a like calculated state where there is one. For a bulky precursor that is bonded or reacting on an insulator's layer, that shift instead comes from fits of ours to how tightly its structure is held, made on about 4,000 calculated states. With each face left out in turn, they miss those states' thermal part by 5% on average (about threefold in a rate at 250 °C). They're less sure in the most crowded states, and at a top that is no saddle. On a conductor's layer the same fits are used, and are less sure, since they were made on insulators. They're corrected there by half of their mean miss on the clean face, for that precursor or else for others. Every site is taken to cover 0.2 nm², to match the calculated one, to ignore its neighbours and to trap each molecule that strikes it while it's empty. Desorption follows from that by detailed balance. “At once” marks a constant over kT/h, about 10¹³ s⁻¹, where this theory fails and no spread is given. A reaction's rate is how fast an unreacted site is converted for good, if that were its only reaction. A product can fall back until its by-product leaves, or until a further step uses it up, which is assumed to take a second. Only the time that a site spends unreacted is counted, so a rate can exceed that step's. An H atom that splits off an arriving molecule on a metal is assumed not to return. The rate includes the wait for a molecule, so it can't exceed the collisions, and methods that all reach that limit may still differ on the barrier. Tunnelling, other conformers and a weakly bound molecule's free gliding are left out, so the spread isn't the whole error. These are single steps on an ideal face, and not rates of growth."}, "known_errors": ["This method's transition states missed our check against measurements: r²SCAN+rVV10 put 18 of 19, mostly of small molecules on silicon and metals, lower against the gas than experiments do, and was off by 0.38 eV on average (76% of their mean size, or 3.7 decades in a rate at 250 °C), and rev-vdW-DF2 by 0.30 eV (59%). A second check judged r²SCAN+rVV10's mean errors by pass marks that we fixed beforehand. Its measurements are mostly of small molecules, and its desorptions mostly of weakly bound ones, near 200 K. The 55 free-energy barriers to desorption from metals were 22% off, mostly too high, which passes, but is no better than guessing one value for all (rev-vdW-DF2 was 30% off, mostly too low, and misses). Without Au and Ag r²SCAN+rVV10's error is 32%, which would miss. The 31 on bare oxides and graphite were 18% off, which passes (rev-vdW-DF2 was 29% off, and misses). The 20 prefactors of desorption were 1.5 decades off, mostly too high, which only just passes, but is no better than guessing one value for all. The 16 free-energy barriers to a first reaction on metals were 26% off, mostly too low, which misses (rev-vdW-DF2 was 26% off, mostly too low, and misses). The 14 free-energy barriers to a layer's decomposition on metals were 51% off, mostly too high, which misses, and is no better than guessing one value for all (rev-vdW-DF2 was 50% off, and misses). The worst was four times too high, in a perfect layer that left its fragments no free site, and 3 more layers gave no value. The 10 chances that a precursor reacts at a collision were 4.2 decades off, too high in 8, which misses, and is no better than guessing one value for all (rev-vdW-DF2 was 4.0 decades off, too high in 8, and misses). About half of those references are our estimates from the dose that saturates a face, whereas the calculation is for its best site. The 12 chances that H₂ or CH₄ reacts at a collision with a metal were 1.6 decades off, too high in 12, which passes (rev-vdW-DF2 was 1.0 decades off, too high in 10, and passes). The 43 full layers' densities were 27% off, which misses. On metals the outcome was right for 42 of 43 molecules that react on heating, and 18 of 27 that leave whole, which misses. Another 5 of its slowest cases hadn't ended. No rate was checked for a precursor of Mo, Ru or Hf, on a native oxide, or for any precursor on a layer.", "The layer is one packing in a small periodic cell, on an ideal slab, and a missing molecule repeats in every cell. A real layer has a range of gaps, and boundaries and dirt, and can spread aside to make room. A co-reactant can also change it, as by hydrolysing a silane's remaining ligands. So these numbers don't say whether a real film grows. No barrier in a layer has been checked against a measurement.", "Forty cases on layers were searched again, from another seed and with twice the effort. In r²SCAN+rVV10, 76 bound states moved by 0.06 eV on average (5% of the binding), and three were lower by 0.2 to 0.9 eV. 126 reactions' tops moved by 0.15 eV (13% of their mean distance from the gas's level): 12 were lower by 0.2 to 1.3 eV, and 14 higher by 0.2 to 1.0. So the fastest rate at 250 °C moved over a hundredfold on 17 of 75 faces. Both searches share their potentials and their rules for sites, and can miss the same path.", "Outside the rates, energies are electronic ones, extrapolated to no smearing, with no zero-point, thermal or entropy terms and no spin–orbit coupling. They hold for this slab and coverage, and the slab's size wasn't varied for this case.", "These are calculated steps on ideal slabs, and no forecast of whether or where a film grows, even where the methods agree. A rule that we built on such steps called 22 of 50 published cases of selective deposition rightly (44%), where always saying “no selectivity” gets 25."], "on_the_full_layer": {"the_layer_alone": {"room_above_the_roomiest_site_Å": 2.3, "work_function_eV": 2.97, "dipole_e_Å": 1.9}, "binding": {"value": {"quantity": "adsorption energy of the whole precursor, which is negative where it binds", "eV": {"r²SCAN+rVV10": -0.78, "optB88-vdW": -0.96, "rev-vdW-DF2": -0.64}, "agreement": "The slab's 3 methods with dispersion agree on the sign, and span 0.32 eV, or 41% of r²SCAN+rVV10's value."}, "held_by": "no bond or hydrogen bond, going by distances", "shortest_distances_Å": {"its H to an inhibitor's N": 2.56}, "height_of_its_Ru_above_the_undisturbed_layer's_highest_heavy_atom_Å": 1.9, "bader_charge_of_the_bound_molecule_e": 0.0}, "reactions": [{"sort": "scission of its Ru–chd bond", "equation": "Ru(cymene)(chd) → Ru(cymene)* + chd*"}, {"sort": "scission of one of its C–H bonds", "equation": "Ru(cymene)(chd) → C₁₆H₂₁Ru* + H*, by C–H scission"}, {"sort": "an attack at a lone pair of the inhibitor's N", "equation": "[C₆H₁₇N₂Si]* + Ru(cymene)(chd) → [C₆H₁₇N₂Si]Ru(cymene)* + chd"}], "rates": {"celsius": [150, 250, 350], "gas_pressure_Pa": 10, "log10_collisions_with_a_site_per_second": [4.2, 4.1, 4.1], "the_whole_molecule": {"vibrations": "estimated", "entropy_of_adsorption_J_per_mol_K_at_250_C_and_1_bar": -211, "desorption": {"log10_prefactor_per_second_at_250_C": 18.9, "arrhenius_activation_energy_eV_at_250_C": {"r²SCAN+rVV10": 0.67, "optB88-vdW": 0.85}, "log10_rate_constant_per_second": {"r²SCAN+rVV10": [11.0, 12.5, "at once"], "rev-vdW-DF2": [12.7, "at once", "at once"], "optB88-vdW": [8.8, 10.8, 12.1], "spread": [3.9, null, null]}}, "log10_share_of_sites_taken_if_it_did_not_react": {"r²SCAN+rVV10": [-6.8, -8.4, -9.5], "rev-vdW-DF2": [-8.5, -9.8, -10.6], "optB88-vdW": [-4.7, -6.7, -8.0], "spread": [3.8, 3.1, 2.6]}}, "reactions": [{"equation": "Ru(cymene)(chd) → Ru(cymene)* + chd*"}, {"equation": "Ru(cymene)(chd) → C₁₆H₂₁Ru* + H*, by C–H scission"}, {"equation": "[C₆H₁₇N₂Si]* + Ru(cymene)(chd) → [C₆H₁₇N₂Si]Ru(cymene)* + chd, where the inhibitor's group is in square brackets", "note": "Its energy rises all the way to its products, with no transition state.", "vibrations": "estimated", "log10_rate_per_site_per_second_if_it_were_the_only_reaction": {"r²SCAN+rVV10": [-27.8, -21.9, -17.9], "rev-vdW-DF2": [-27.4, -21.6, -17.6], "optB88-vdW": [-24.0, -18.8, -15.3], "spread": [3.8, 3.1, 2.6]}}]}}, "on_the_layer_with_one_molecule_missing": {"the_layer_alone": {"room_above_the_roomiest_site_Å": 4.1, "work_function_eV": 3.05, "dipole_e_Å": 1.83}, "binding": {"doubts": ["Some of these results are doubtful; see the notes after them."], "value": {"quantity": "adsorption energy of the whole precursor, which is negative where it binds", "eV": {"r²SCAN+rVV10": -1.44, "optB88-vdW": -1.59, "rev-vdW-DF2": -1.21}, "agreement": "The slab's 3 methods with dispersion agree on the sign, and span 0.38 eV, or 26% of r²SCAN+rVV10's value."}, "held_by": "no bond or hydrogen bond, going by distances", "shortest_distances_Å": {"its H to the face's Ru": 2.79}, "height_of_its_Ru_above_the_undisturbed_layer's_highest_heavy_atom_Å": 0.3, "bader_charge_of_the_bound_molecule_e": -0.09, "notes_on_the_results": {"doubts": ["The whole precursor also has a lower state between the inhibitors. In r²SCAN+rVV10 it lies at -1.47 eV from the gas, and a held structure on that way in at -0.37. The rates don't wait in it, and so may be too high where it's cool."]}}, "reactions": [{"sort": "scission of its Ru–chd bond", "equation": "Ru(cymene)(chd) → Ru(cymene)* + chd*", "outcome": "Its products didn't keep their bonds as DFT relaxed them."}, {"sort": "scission of one of its C–H bonds", "equation": "Ru(cymene)(chd) → C₁₆H₂₁Ru* + H*, by C–H scission"}], "not_searched": ["No attack on the inhibitor was searched, since none of the usual sorts suits it and this precursor."], "rates": {"celsius": [150, 250, 350], "gas_pressure_Pa": 10, "log10_collisions_with_a_site_per_second": [4.2, 4.1, 4.1], "the_whole_molecule": {"vibrations": "estimated", "entropy_of_adsorption_J_per_mol_K_at_250_C_and_1_bar": -211, "desorption": {"log10_prefactor_per_second_at_250_C": 18.9, "arrhenius_activation_energy_eV_at_250_C": {"r²SCAN+rVV10": 1.32, "rev-vdW-DF2": 1.1, "optB88-vdW": 1.48}, "log10_rate_constant_per_second": {"r²SCAN+rVV10": [3.1, 6.2, 8.2], "rev-vdW-DF2": [5.9, 8.4, 10.1], "optB88-vdW": [1.3, 4.7, 7.0], "spread": [4.6, 3.7, 3.1]}}, "log10_share_of_sites_taken_if_it_did_not_react": {"r²SCAN+rVV10": [0.0, -2.1, -4.1], "rev-vdW-DF2": [-1.7, -4.3, -6.0], "optB88-vdW": [0.0, -0.7, -2.9], "spread": [1.7, 3.6, 3.1]}}, "reactions": [{"equation": "Ru(cymene)(chd) → C₁₆H₂₁Ru* + H*, by C–H scission"}]}}, "run_times": ["annealing of the layer with the learned potential PET-MAD and D3(BJ), 2 runs (152 to 178 atoms): 376 to 826 s each on 16 vCPUs (AMD EPYC).", "search for the precursor's poses on the layer with the learned potential PET-MAD and D3(BJ), 2 runs (191 to 217 atoms): 762 to 1,076 s each on 16 vCPUs (AMD EPYC, Intel Xeon).", "search for the precursor's reaction in the layer with the learned potential PET-MAD and D3(BJ), 5 runs (191 to 217 atoms): 2,997 to 5,789 s each on 16 vCPUs (AMD EPYC, Intel Xeon).", "r²SCAN+rVV10 relaxation of a molecule in the DFT code, with the learned potential PET-MAD choosing the steps (39 atoms): 65 s on 16 vCPUs (AMD EPYC).", "r²SCAN+rVV10 single point of a molecule in the DFT code, with a search for lower electronic states (39 atoms): 84 s on 16 vCPUs (AMD EPYC).", "r²SCAN+rVV10 relaxation, with the learned potential PET-MAD choosing the steps, 15 runs (152 to 217 atoms): 105 to 3,639 s each on 16 vCPUs (AMD EPYC, Intel Xeon).", "anneals by molecular dynamics, and relaxations with a learned potential, and not DFT, 7 runs (191 to 217 atoms): 81 to 309 s each on one shared H100.", "r²SCAN+rVV10 single point, with a search for lower electronic states, 13 runs (152 to 217 atoms): 1,638 to 6,338 s each on 16 vCPUs (AMD EPYC, Intel Xeon).", "r²SCAN+rVV10 held relaxation, with the learned potential PET-MAD choosing the steps, 3 runs (191 to 217 atoms): 403 to 1,297 s each on 16 vCPUs (AMD EPYC, Intel Xeon).", "r²SCAN+rVV10 search for a saddle in the DFT code, with the learned potential PET-MAD choosing the steps, 3 runs (191 to 217 atoms): 793 to 1,054 s each on 16 vCPUs (AMD EPYC, Intel Xeon).", "r²SCAN+rVV10 held relaxation, with the learned potential PET-MAD choosing the steps (217 atoms): 1,854 s on 32 vCPUs (Intel Xeon).", "r²SCAN+rVV10 single point, with a search for lower electronic states (217 atoms): 1,504 s on 32 vCPUs (Intel Xeon).", "r²SCAN+rVV10 relaxation of a molecule in the DFT code, with the learned potential PET-MAD choosing the steps (14 atoms): 24 s on 8 vCPUs (AMD EPYC).", "r²SCAN+rVV10 single point of a molecule in the DFT code, with a search for lower electronic states (14 atoms): 32 s on 8 vCPUs (AMD EPYC).", "rev-vdW-DF2 single point, with a search for lower electronic states, 12 runs (152 to 217 atoms): 873 to 3,195 s each on 16 vCPUs (AMD EPYC, Intel Xeon).", "optB88-vdW single point, with a search for lower electronic states, 12 runs (152 to 217 atoms): 807 to 2,654 s each on 16 vCPUs (AMD EPYC, Intel Xeon).", "rev-vdW-DF2 single point of a molecule in the DFT code, with a search for lower electronic states (39 atoms): 52 s on 16 vCPUs (AMD EPYC).", "optB88-vdW single point of a molecule in the DFT code, with a search for lower electronic states (39 atoms): 57 s on 16 vCPUs (Intel Xeon).", "rev-vdW-DF2 single point, with a search for lower electronic states (217 atoms): 1,340 s on 32 vCPUs (Intel Xeon).", "optB88-vdW single point, with a search for lower electronic states (217 atoms): 1,625 s on 32 vCPUs (Intel Xeon).", "rev-vdW-DF2 single point of a molecule in the DFT code, with a search for lower electronic states (14 atoms): 76 s on 8 vCPUs (Intel Xeon).", "optB88-vdW single point of a molecule in the DFT code, with a search for lower electronic states (14 atoms): 71 s on 8 vCPUs (Intel Xeon)."]}